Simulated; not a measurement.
{"step": "Ir(cyclo[CCHCHCHCH])(CH2CHCHCH2)* → Ir(CH2CHCHCH2)* + cyclo[CCHCHCHCH]*", "face": "Ir(100)", "about": "Part of a network of reactions for the thermal atomic layer deposition of Ir on itself. The slab was cut from the crystal at rev-vdW-DF2's lattice (a = 3.859 Å), and is 7.7 Å thick, with its lowest 60% of atoms held. In rev-vdW-DF2 its surface energy is 22% above that of the lowest face that was tried, (111). In rev-vdW-DF2's tests of this slab with Cl, CO and an adatom, a finer k-mesh than the energies' moved an energy of adsorption by up to 0.009 eV (0.5%), a wider cell (where the site was the same) by 0.02 eV (0.9%), and more held layers by 0.06 eV (3.3%), where the percentages are of those energies' mean size. This face is as it was cut. A real clean Ir(100) takes on a denser, nearly hexagonal top layer, which many adsorbates undo, and which wasn't calculated.", "method": "Plane-wave PAW DFT in our DFT code. rev-vdW-DF2 made the structures and vibrations, from starts that learned potentials proposed, and r²SCAN+rVV10, optB88-vdW and RPBE are single points on those structures. optB88-vdW is close kin to rev-vdW-DF2, so their agreement shows little, and RPBE has no dispersion, so it binds large fragments too weakly. A star marks what is adsorbed. Each fragment is alone in its cell on a clean face, where a film that grows is crowded and rough. Energies are electronic, with no zero-point energy unless they say so. The slab is Ir125, with its lowest 75 atoms held, in a cell of 1.86 nm² by 25 Å, with a dipole correction. Its k-mesh is 2×2 shifted for structures and 3×3 shifted for energies, which are extrapolated from a Gaussian smearing of 0.2 eV. Each energy had a search for lower electronic states. rev-vdW-DF2's also tested for a magnet, and the other methods have spin only where it found one. Wavenumbers are with the slab held still, so by the reduced mass the stretch of a bond to one of its atoms is too low, by up to about half where that atom is much the lighter. Reactants and products are each at their lowest found, and apart, from runs that aren't among those timed here. Atoms count as bonded within 1.22 times the sum of their covalent radii plus 0.1 Å, and hollows of different stacking aren't told apart.", "search": "The learned potential PET-MAD began 32 scans, and refined the lowest, which it also tried at 24 other places. Another learned potential climbed from 32 copies of the lowest tops. DFT tried 2 of the lowest paths, and a lower one may exist. Moves between sites and conformers are taken to be faster than the step. One calculator jumped between all these structures, which is the likely cause of any warning on its trajectory's energy.", "known_errors": ["Against 15 barriers of small molecules on Ru, Rh, Ir and NiAl, derived from measurements (three are those of functionals that match molecular beams, one of them RPBE), the mean absolute error was 0.41 eV (46% of the mean size) in rev-vdW-DF2, 0.50 (55%) in r²SCAN+rVV10, 0.35 (39%) in optB88-vdW and 0.16 (18%) in RPBE. On average rev-vdW-DF2 put the 7 from the gas 0.56 eV (77%) too low, the 5 splittings on the surface 0.29 eV (31%) too low and the 3 recombinations 0.28 eV (22%) too high. In rev-vdW-DF2, 29 differences between them of over 0.2 eV (0.87 on average) were 58% off, and 86% had the right sign. So rev-vdW-DF2 missed our pass mark (0.2 eV and 25%, with differences under 50% off and 85% right in sign). RPBE met it. Trends between faces are barely tested. No measured case had a halogen, a precursor or a large ligand, or was on Mo or a silicide.", "In all 26 whole reactions that were checked against tabulated enthalpies (of metal halides, carbonyls and RuO₄), all four methods put the way from the gaseous precursor to the film too far uphill, by a mean 1.6 to 1.9 eV a molecule (47% to 57% of the mean size). Their spread doesn't show this error, and how it's shared among the steps is unknown.", "A random 162 steps were searched again on PET-MAD alone, about three times as hard and from another seed. In rev-vdW-DF2 its top was over 0.1 eV lower (about 14% of a typical barrier) in 24, and that much higher in 11. Only 10 of the lower ones were converged saddles that lead to the products, and those were at most 0.5 eV lower.", "As a test of the program alone, VASP made r²SCAN+rVV10 single points on the same structures for 1099 steps of smaller fragments without spin. Its barriers differed from our DFT code's by a mean 0.004 eV (0.6% of their mean size), and by at most 0.03."], "outcome": "The top is a saddle that was converged on DFT's forces, with a negative curvature along its mode. DFT relaxations from its two sides gave the structures before and after it. Those could stop at 0.05 eV/Å, so either may be a shelf and no true minimum.", "top_above_the_reactants_eV": {"rev-vdW-DF2": 0.73, "r²SCAN+rVV10": 0.78, "optB88-vdW": 0.72, "RPBE": 0.85, "range": "0.13 eV, 17% of their mean size (0.06 eV without RPBE)"}, "reaction_energy_eV": {"rev-vdW-DF2": 0.39, "r²SCAN+rVV10": 0.4, "optB88-vdW": 0.34, "RPBE": 0.31, "range": "0.09 eV, 25% of their mean size (0.06 eV without RPBE)", "signs": "agree"}, "rates": {"about": "By transition-state theory, at kT/h over the highest in free energy of the top and the two sides, with no tunnelling, diffusion or count of equivalent paths. Where two fragments meet, a constant is per site, and is to be multiplied by both coverages. The adsorbate's atoms vibrate harmonically on a rigid slab, with imaginary modes and those under 50 cm⁻¹ raised to that, which understates the entropy of what is loosely bound.", "°C": [200, 300, 400], "forward": {"rev-vdW-DF2_zero_point_change_to_the_top_eV": -0.05, "rev-vdW-DF2_prefactor_over_the_top_at_300_°C_per_s": "3.5e+12", "log10_rate_constant_per_s": {"rev-vdW-DF2": [5.3, 6.5, 7.5], "r²SCAN+rVV10": [4.7, 6.1, 7.1], "optB88-vdW": [5.4, 6.7, 7.6], "RPBE": [4.0, 5.5, 6.6], "range": [1.4, 1.2, 1.0], "range_without_RPBE": [0.7, 0.6, 0.5]}}, "backward": {"rev-vdW-DF2_zero_point_change_to_the_top_eV": -0.06, "rev-vdW-DF2_prefactor_over_the_top_at_300_°C_per_s": "4.1e+12", "log10_rate_constant_per_s": {"rev-vdW-DF2": [9.5, 10.1, 10.5], "r²SCAN+rVV10": [9.1, 9.7, 10.2], "optB88-vdW": [9.1, 9.8, 10.2], "RPBE": [7.4, 8.3, 9.0], "range": [2.1, 1.8, 1.5], "range_without_RPBE": [0.4, 0.4, 0.3]}}}, "in_rev-vdW-DF2": {"apart": {"Ir(cyclo[CCHCHCHCH])(CH2CHCHCH2)*": "Ir to 4 Ir; C to 1 Ir (×7)", "Ir(CH2CHCHCH2)*": "Ir to 4 Ir; C to 1 Ir (×2)", "cyclo[CCHCHCHCH]*": "C to 1 Ir (×5)"}, "along_the_path": {"before": {"eV_against_the_top_on_the_structures_mesh": -0.54, "parting_Ir1–C12_Å": 2.13, "bonded": "Ir to 4 Ir; C to 1 Ir (×8)"}, "top": {"eV_against_the_top_on_the_structures_mesh": 0.0, "parting_Ir1–C12_Å": 2.86, "bonded": "Ir to 4 Ir; C to 1 Ir (×8)"}, "after": {"eV_against_the_top_on_the_structures_mesh": -0.1, "parting_Ir1–C12_Å": 3.3, "bonded": "Ir to 4 Ir; C to 1 Ir (×8)"}}, "at_the_top": {"bonds_to_the_slab_Å": {"Ir1–Ir(s)": [2.52, 2.59, 2.59, 2.65], "C2–Ir(s)": [2.14], "C5–Ir(s)": [2.19], "C7–Ir(s)": [2.18], "C12–Ir(s)": [1.98], "C13–Ir(s)": [2.15], "C15–Ir(s)": [2.32], "C17–Ir(s)": [2.31], "C19–Ir(s)": [2.15]}, "own_bonds_Å": {"C2–C5": 1.49, "C5–C7": 1.49, "Ir1–C9": 2.07, "C7–C9": 1.49, "C12–C13": 1.49, "C13–C15": 1.48, "C15–C17": 1.43, "C12–C19": 1.49, "C17–C19": 1.48}, "bader_charge_e": -0.38, "bader_charges_e": {"Ir1": 0.09, "C2": -0.12, "C5": -0.09, "C7": -0.08, "C9": -0.14, "C12": -0.19, "C13": -0.11, "C15": -0.09, "C17": -0.09, "C19": -0.11}, "work_function_eV": {"clean": 5.81, "with_it": 4.83}, "d_band_centre_of_the_bonded_atoms_when_clean_eV": -2.03, "largest_move_of_a_slab_atom_Å": 0.22, "wavenumbers_cm-1": "75i 84 96 99 121 131 145 184 186 285 302 353 358 427 445 504 512 557 590 592 603 690 744 746 750 783 803 809 878 896 916 924 936 963 985 1005 1023 1028 1032 1069 1089 1142 1191 1198 1229 1279 1320 1335 1359 1386 2884 2919 2940 2956 2965 3015 3035 3039 3102 3113", "structure_Å": "Ir1 0.00 0.00 1.75; C2 -4.09 -3.49 2.09; H3 -3.43 -4.21 2.61; H4 -5.12 -3.57 2.44; C5 -3.58 -2.09 2.07; H6 -4.16 -1.36 2.65; C7 -2.10 -1.95 2.20; H8 -1.61 -2.92 2.41; C9 -1.47 -0.83 2.95; H10 -2.18 -0.02 3.21; H11 -0.90 -1.17 3.84; C12 2.07 1.98 1.83; C13 3.51 1.71 2.03; H14 3.85 0.84 2.60; C15 4.15 3.04 2.21; H16 5.14 3.16 2.64; C17 3.14 4.05 2.21; H18 3.27 5.04 2.65; C19 1.81 3.43 2.03; H20 0.94 3.77 2.61; Ir(s) -1.31 1.33 0.06; Ir(s) -1.39 -1.52 0.18; Ir(s) 1.46 1.39 0.03; Ir(s) 1.40 -1.39 0.07; Ir(s) -4.07 -4.13 0.05; Ir(s) -4.05 -1.44 0.04; Ir(s) 4.15 1.31 0.02; Ir(s) 4.17 4.09 0.15; Ir(s) 1.40 4.07 0.02"}}, "notes": ["Whatever has over nine atoms other than H is in a wider cell than the rest. Each energy is taken against its own cell's clean slab."], "doubts": ["Some of these results are doubtful; see the notes after them."], "notes_on_the_results": {"doubts": ["Ir(cyclo[CCHCHCHCH])(CH2CHCHCH2)* has a ring that lies on the slab, and holds its Ir by only one carbon, so it's well on the way to splitting."]}, "run_times": ["a search for a fragment's poses with the learned potential PET-MAD (145 atoms): 1,892 s on 16 vCPUs (AMD EPYC).", "a search for a step's saddles with the learned potential PET-MAD (145 atoms): 876 s on 16 vCPUs (AMD EPYC).", "rev-vdW-DF2 search for a saddle and its ends in our DFT code, with the learned potential PET-MAD choosing the steps (145 atoms): 4,135 s on 16 vCPUs (Intel Xeon).", "rev-vdW-DF2 relaxation of a slab in our DFT code (125 atoms): 186 s on 16 vCPUs (Intel Xeon).", "a run of our DFT code that needed more memory, 2 runs (125 to 145 atoms): 450 to 653 s each on 16 vCPUs (Intel Xeon).", "rev-vdW-DF2 single point on a slab in our DFT code, with a search for lower electronic states, 2 runs (125 to 145 atoms): 506 to 863 s each on 32 vCPUs (AMD EPYC, Intel Xeon).", "r²SCAN+rVV10 single point on a slab in our DFT code, with a search for lower electronic states, 2 runs (125 to 145 atoms): 405 to 850 s each on 16 vCPUs (AMD EPYC, Intel Xeon).", "optB88-vdW single point on a slab in our DFT code, with a search for lower electronic states, 2 runs (125 to 145 atoms): 155 to 312 s each on 16 vCPUs (AMD EPYC, Intel Xeon).", "RPBE single point on a slab in our DFT code, with a search for lower electronic states, 2 runs (125 to 145 atoms): 231 to 303 s each on 16 vCPUs (Intel Xeon).", "rev-vdW-DF2 single point on a slab in our DFT code, with a search for lower electronic states (125 atoms): 291 s on 16 vCPUs (Intel Xeon).", "searches for saddles and their ends with a learned potential, and not DFT (145 atoms): 34 s on one shared H100.", "rev-vdW-DF2 force constants of an adsorbate by finite differences in our DFT code, 4 runs (145 atoms): 1,040 to 3,736 s each on 16 vCPUs (AMD EPYC, Intel Xeon)."]}